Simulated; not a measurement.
{"formula": "KBaB5O9", "space_group": "P2_1/c", "property": "the gap and the moments in a hybrid functional", "method": {"name": "a hybrid functional, starting from the crystal as relaxed in r²SCAN", "program": "dft", "settings": {"hybrid": "PBE0"}, "run_in": "PBE0", "as_run": ["The DFT code calculated the crystal as relaxed in r²SCAN, with no atom moved, in PBE0, which has 25% exact exchange at every range, with the rest of exchange and correlation from PBE."], "in_general": "Bands and any moments are made self-consistent in the hybrid from the ground state's magnetic order, with atoms held and without spin–orbit coupling. The less a crystal screens, the more exact exchange it needs. In our tests against 125 nonmagnetic solids' measured gaps, HSE06 was mostly nearer where PBE0 gave under 5 eV, which averaged 0.5 too wide. PBE0 was nearer above. Beyond 6.5 eV both fell short. The DFT code gives the levels and the moments, and our own scripts find the band edges among them."}, "notes": ["The DFT code calculated the crystal as relaxed in r²SCAN, with no atom moved, in PBE0, which has 25% exact exchange at every range, with the rest of exchange and correlation from PBE."], "structure": {"cell": {"a": 6.69, "b": 14.509, "c": 8.482, "beta": 104.49}, "sites": [["K", "4e", 0.0335, 0.0856, 0.3411], ["Ba", "4e", 0.4079, 0.7273, 0.4442], ["B", "4e", 0.0457, 0.1537, 0.8599], ["B", "4e", 0.0847, 0.2443, 0.6185], ["B", "4e", 0.2968, 0.5617, 0.729], ["B", "4e", 0.3313, 0.1155, 0.7288], ["B", "4e", 0.42, 0.548, 0.1739], ["O", "4e", 0.0078, 0.1848, 0.0156], ["O", "4e", 0.0147, 0.7305, 0.7604], ["O", "4e", 0.0912, 0.5744, 0.6964], ["O", "4e", 0.2456, 0.1891, 0.6038], ["O", "4e", 0.2595, 0.1299, 0.8733], ["O", "4e", 0.2828, 0.0256, 0.6529], ["O", "4e", 0.361, 0.6356, 0.1486], ["O", "4e", 0.3691, 0.0264, 0.2698], ["O", "4e", 0.4372, 0.6313, 0.7273]], "relaxed_in": "r²SCAN", "starting_structure": "a measured one from the Crystallography Open Database"}, "values": {"band_gap_by_PBE0_in_eV": 7.56}, "notes_on_the_results": {"notes": ["Band gap (PBE0): 7.56 eV, indirect, from a point near k = (0.26, 0, 0.13) to Γ. At their nearest, the two edges' k-points lie 0.30 Å⁻¹ apart. The least direct gap is 7.58 eV, at Γ. r²SCAN's own gap is 5.62 eV, and its least direct gap is 5.64 eV. Here k is in the reciprocal axes of the conventional cell."]}, "run_times": {"this_calculation": ["PBE0 single point with band energies (64 atoms, 8 k-points, bands at 5 k-points): 73 s on 32 vCPUs (AMD EPYC)."]}}